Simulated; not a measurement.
{"formula": "C4H4N8", "space_group": "P2_1/c", "property": "effective masses", "method": {"name": "r²SCAN+rVV10 without spin–orbit coupling or phonons, as the bare bands' conductivity masses, averaged over each edge's carriers at 300 K", "program": "The DFT code and BoltzTraP2 26.3.1"}, "notes": ["A carrier's mass is the harmonic mean over directions.", "The distance to the next band is the least at one k-point, among the states within 0.1 eV of the edge.", "Coordinates of k are in the reciprocal axes of the conventional cell.", "The remaining notes are on the crystal's structure and ground state.", "In a crystal of molecules, the gap in r²SCAN+rVV10 was typically 35 to 45% narrower than by G₀W₀ in our tests."], "caution": "Some of these results are doubtful; see the notes after them.", "structure": {"cell": {"a": 7.41, "b": 5.226, "c": 9.199, "beta": 116.48}, "sites": [["C", "4e", 0.1577, 0.2266, 0.1544], ["C", "4e", 0.2799, 0.2159, 0.0791], ["H", "4e", 0.0756, 0.0767, 0.1796], ["H", "4e", 0.3274, 0.0635, 0.0255], ["N", "4e", 0.1492, 0.0257, 0.6998], ["N", "4e", 0.2589, 0.6187, 0.1571], ["N", "4e", 0.3391, 0.0366, 0.5827], ["N", "4e", 0.4622, 0.5794, 0.0291]], "relaxed_in": "r²SCAN+rVV10", "starting_structure": "a measured one from the Crystallography Open Database"}, "values": {"electron_mass_mₑ": 1.9, "electron_masses_by_direction_mₑ": {"at 2° from [10−1]": 0.85, "at 16° from [101]": 3.7, "along b": 8.3}, "electron_density_of_states_mass_mₑ": 2.8, "effective_density_of_conduction_states_at_300_K_per_cm3": 1.2e+20, "conduction_bottom_at": "zone-boundary point k = (0.5, 0, 0)", "distance_to_the_next_conduction_band_eV": 0.17, "hole_mass_mₑ": 3.8, "hole_masses_by_direction_mₑ": {"at 8° from the normal to the bc plane": 2.2, "along b": 5.9, "at 8° from c": 6.5}, "hole_density_of_states_mass_mₑ": 6.9, "effective_density_of_valence_states_at_300_K_per_cm3": 4.6e+20, "valence_top_at": "near k = (0.14, 0, −0.2)", "distance_to_the_next_valence_band_eV": 0.0}, "ground_state": {"method": "r²SCAN+rVV10", "program": "dft", "energy_above_hull_meV_per_atom": 511, "magnetic_order": "none"}, "notes_on_the_results": {"notes": ["The valence band comes within 0.02 eV of its top at Γ too.", "The remaining notes are on the crystal's structure and ground state.", "Another structure of this formula, a measured one (COD 7205564) in space group P2_1/c too, made of separate C₄H₄N₈ molecules whose atoms are bonded differently, lies 60 meV per atom below the crystal."], "on_the_method": {"known_error": "We have no test on crystals of molecules or on bands as narrow as its holes', whose masses depend strongly on the functional, and whose real carriers often hop as small polarons."}}, "run_times": {"this_property": ["r²SCAN+rVV10 single point with band energies, 7 runs (32 atoms, 36 k-points): from 6 s (bands at 1 k-point) to 37 s (bands at 320 k-points) on 16 vCPUs (Intel Xeon), summing to 2.2 min.", "BoltzTraP2, band interpolation and Boltzmann transport (32 atoms, 6 bands, 630 irreducible k-points): 24 s on 4 vCPUs (Intel Xeon).", "Together these used 37 vCPU-minutes."]}}